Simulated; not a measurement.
{"material": "amorphous Al₀.₉Mg₀.₁O₁.₄₅ on 4H-SiC", "family": "amorphous insulators on GaN and silicon carbide", "design": {"channel": "4H-SiC", "host": "Al", "guest": "Mg", "share": 0.1, "nitrogen": 0}, "what": "one periodic stack of amorphous Al₀.₉Mg₀.₁O₁.₄₅ and 4H-SiC(0001), with two interfaces", "formula": "Al44Mg5C120H24O83Si120", "method": "Quenched from the melt with the learned potential PET-MAD, and partly relaxed in r²SCAN with the channel's inner planes held. The barriers use this stack's line-up, HSE06 edges for the channel, and dielectric-dependent PBE0 edges for the vibrating glass. The channel is two mirrored halves, whose backs are capped with hydrogen and face each other across a gap.", "check_against_measurements": {"summary": "Barriers for holes were compared with 18 photoemission values from three groups, mostly of simple oxides on GaN. A change of insulator within one group's values was 0.63 eV off, against 1.03 eV for predicting no change, but among the metal oxides alone it was hardly better than predicting no change. Barriers for electrons failed the same check (1.6 eV off, no better than no change), and oxynitrides, the interface's own dipole and the other properties are unchecked.", "properties": {"barrier for holes": {"bar": "missed, with an error in a change of 0.63 eV, where 0.5 was allowed and predicting no change gives 1.03", "least_change_taken_as_resolved": "0.65 eV"}}, "failed": {"barrier for electrons": "an error in a change of 1.63 eV, against a bar of 0.50 and 1.60 for predicting no change"}}, "known_limit": "Against 12 measured cases on GaN and SiC, ten of this method's conduction edges were within about 0.8 eV, as often high as low. MgO's was about 3 eV too low, and that of an oxide of Al and Ti 1.5 eV too high. So a change in the barrier for electrons between insulators was no better than predicting none.", "caveats": ["By our own rule, a cell is partly crystallised if its cations' strongest Bragg peak is over half a perfect crystal's. Glassy ones have 0.15 to 0.4 of it, and some lie between.", "The hybrid's gaps of these glasses can miss those of real films by about 2 eV either way. Silica's is 9.9 eV against a measured 8.9 (Afanas'ev and Stesmans, 2000), and MgO's barriers on GaN are 2.3 eV for holes and 0.1 for electrons, against a measured 1.2 and 2.8 (Supardan and colleagues, 2019)."], "against_photoemission": "This very pair wasn't compared. In the check's Al₂O₃ on 4H-SiC, the insulator's conduction edge over the channel's valence edge is 0.82 eV below one group's measured value, and the barrier for holes is 0.71 eV above one group's measured value. This design may miss by another amount.", "quench_ps": 13.8, "partly_crystallised": false, "strongest_bragg_peak_of_the_cations": 0.192, "barriers_ev": {"electrons": 0.568, "holes": 3.381}, "r2scan_gap_at_one_k_point_ev": 2.547, "largest_force_left_ev_angstrom": 0.091, "structure_from_learned_potential": {"lattice_angstrom": [[9.228, 5.328, 0.0], [-9.228, 5.328, 0.0], [0.0, 0.0, 44.871]], "sites_fractional": [["Si", 0.9966, 0.5047, 0.6114], ["Si", 0.167, 0.8374, 0.6102], ["Si", 0.9983, 0.9989, 0.6096], ["Si", 0.1606, 0.3243, 0.6128], ["Si", 0.323, 0.6668, 0.6116], ["Si", 0.34, 0.1692, 0.6101], ["Si", 0.4933, 0.4966, 0.611], ["Si", 0.6633, 0.8282, 0.6093], ["Si", 0.4952, 0.9989, 0.6084], ["Si", 0.6702, 0.3397, 0.6113], ["Si", 0.8332, 0.6697, 0.6082], ["Si", 0.8208, 0.1561, 0.6132], ["C", 0.1618, 0.6676, 0.5961], ["C", 0.3319, 0.0005, 0.5955], ["C", 0.1678, 0.1661, 0.5972], ["C", 0.3252, 0.4968, 0.5989], ["C", 0.4957, 0.8299, 0.5966], ["C", 0.5027, 0.3373, 0.5965], ["C", 0.6604, 0.662, 0.5963], ["C", 0.83, 0.9976, 0.5966], ["C", 0.664, 0.1678, 0.5973], ["C", 0.8334, 0.502, 0.5959], ["C", 0.0009, 0.8356, 0.5957], ["C", 0.9939, 0.3291, 0.6006], ["Si", 0.1656, 0.6667, 0.5545], ["Si", 0.333, 0.0001, 0.554], ["Si", 0.1671, 0.167, 0.5548], ["Si", 0.3314, 0.4991, 0.5553], ["Si", 0.4989, 0.8323, 0.5545], ["Si", 0.501, 0.3345, 0.5546], ["Si", 0.6651, 0.6653, 0.5543], ["Si", 0.8326, 0.9999, 0.5546], ["Si", 0.6666, 0.1671, 0.5549], ["Si", 0.8335, 0.5002, 0.5543], ["Si", 0.0006, 0.8338, 0.5541], ["Si", 0.9988, 0.3322, 0.5559], ["C", 0.1667, 0.5, 0.5407], ["C", 0.3333, 0.8333, 0.5407], ["C", 0.1667, 1.0, 0.5407], ["C", 0.3333, 0.3333, 0.5407], ["C", 0.5, 0.6667, 0.5407], ["C", 0.5, 0.1667, 0.5407], ["C", 0.6667, 0.5, 0.5407], ["C", 0.8333, 0.8333, 0.5407], ["C", 0.6667, 1.0, 0.5407], ["C", 0.8333, 0.3333, 0.5407], ["C", 0.0, 0.6667, 0.5407], ["C", 0.0, 0.1667, 0.5407], ["Si", 0.1667, 0.5, 0.4985], ["Si", 0.3333, 0.8333, 0.4985], ["Si", 0.1667, 1.0, 0.4985], ["Si", 0.3333, 0.3333, 0.4985], ["Si", 0.5, 0.6667, 0.4985], ["Si", 0.5, 0.1667, 0.4985], ["Si", 0.6667, 0.5, 0.4985], ["Si", 0.8333, 0.8333, 0.4985], ["Si", 0.6667, 1.0, 0.4985], ["Si", 0.8333, 0.3333, 0.4985], ["Si", 0.0, 0.6667, 0.4985], ["Si", 0.0, 0.1667, 0.4985], ["C", 0.1667, 0.6667, 0.4845], ["C", 0.3333, 0.0, 0.4845], ["C", 0.1667, 0.1667, 0.4845], ["C", 0.3333, 0.5, 0.4845], ["C", 0.5, 0.8333, 0.4845], ["C", 0.5, 0.3333, 0.4845], ["C", 0.6667, 0.6667, 0.4845], ["C", 0.8333, 0.0, 0.4845], ["C", 0.6667, 0.1667, 0.4845], ["C", 0.8333, 0.5, 0.4845], ["C", 0.0, 0.8333, 0.4845], ["C", 0.0, 0.3333, 0.4845], ["Si", 0.1667, 0.6667, 0.4424], ["Si", 0.3333, 0.0, 0.4424], ["Si", 0.1667, 0.1667, 0.4424], ["Si", 0.3333, 0.5, 0.4424], ["Si", 0.5, 0.8333, 0.4424], ["Si", 0.5, 0.3333, 0.4424], ["Si", 0.6667, 0.6667, 0.4424], ["Si", 0.8333, 0.0, 0.4424], ["Si", 0.6667, 0.1667, 0.4424], ["Si", 0.8333, 0.5, 0.4424], ["Si", 0.0, 0.8333, 0.4424], ["Si", 0.0, 0.3333, 0.4424], ["C", 1.0, 0.5, 0.4285], ["C", 0.1667, 0.8333, 0.4285], ["C", 0.0, 0.0, 0.4285], ["C", 0.1667, 0.3333, 0.4285], ["C", 0.3333, 0.6667, 0.4285], ["C", 0.3333, 0.1667, 0.4285], ["C", 0.5, 0.5, 0.4285], ["C", 0.6667, 0.8333, 0.4285], ["C", 0.5, 1.0, 0.4285], ["C", 0.6667, 0.3333, 0.4285], ["C", 0.8333, 0.6667, 0.4285], ["C", 0.8333, 0.1667, 0.4285], ["Si", 1.0, 0.5, 0.3863], ["Si", 0.1667, 0.8333, 0.3863], ["Si", 0.0, 0.0, 0.3863], ["Si", 0.1667, 0.3333, 0.3863], ["Si", 0.3333, 0.6667, 0.3863], ["Si", 0.3333, 0.1667, 0.3863], ["Si", 0.5, 0.5, 0.3863], ["Si", 0.6667, 0.8333, 0.3863], ["Si", 0.5, 1.0, 0.3863], ["Si", 0.6667, 0.3333, 0.3863], ["Si", 0.8333, 0.6667, 0.3863], ["Si", 0.8333, 0.1667, 0.3863], ["C", 0.1667, 0.6667, 0.3722], ["C", 0.3333, 0.0, 0.3722], ["C", 0.1667, 0.1667, 0.3722], ["C", 0.3333, 0.5, 0.3722], ["C", 0.5, 0.8333, 0.3722], ["C", 0.5, 0.3333, 0.3722], ["C", 0.6667, 0.6667, 0.3722], ["C", 0.8333, 0.0, 0.3722], ["C", 0.6667, 0.1667, 0.3722], ["C", 0.8333, 0.5, 0.3722], ["C", 0.0, 0.8333, 0.3722], ["C", 0.0, 0.3333, 0.3722], ["H", 0.1667, 0.6667, 0.3484], ["H", 0.3333, 0.0, 0.3484], ["H", 0.1667, 0.1667, 0.3484], ["H", 0.3333, 0.5, 0.3484], ["H", 0.5, 0.8333, 0.3484], ["H", 0.5, 0.3333, 0.3484], ["H", 0.6667, 0.6667, 0.3484], ["H", 0.8333, 0.0, 0.3484], ["H", 0.6667, 0.1667, 0.3484], ["H", 0.8333, 0.5, 0.3484], ["H", 0.0, 0.8333, 0.3484], ["H", 0.0, 0.3333, 0.3484], ["Si", 0.0034, 0.507, 0.9993], ["Si", 0.1698, 0.8361, 0.9996], ["Si", 0.0043, 0.0041, 0.9995], ["Si", 0.1676, 0.3353, 0.9979], ["Si", 0.3378, 0.6691, 0.9996], ["Si", 0.3448, 0.1689, 0.9982], ["Si", 0.5028, 0.5027, 0.9995], ["Si", 0.6708, 0.8398, 0.0011], ["Si", 0.5019, 0.9995, 0.9992], ["Si", 0.6735, 0.3436, 0.9998], ["Si", 0.8401, 0.6733, 0.0018], ["Si", 0.8356, 0.1706, 0.9999], ["C", 0.1706, 0.6692, 0.0137], ["C", 0.3371, 0.0007, 0.0135], ["C", 0.1741, 0.1709, 0.012], ["C", 0.3345, 0.5007, 0.0128], ["C", 0.5025, 0.8356, 0.0142], ["C", 0.5048, 0.3379, 0.0137], ["C", 0.6693, 0.6704, 0.0144], ["C", 0.8375, 0.0056, 0.0142], ["C", 0.6676, 0.1702, 0.0126], ["C", 0.8383, 0.5049, 0.0146], ["C", 0.0056, 0.839, 0.0145], ["C", 0.0021, 0.3374, 0.013], ["Si", 0.1672, 0.6669, 0.0559], ["Si", 0.3339, 0.0, 0.0558], ["Si", 0.1684, 0.1677, 0.0551], ["Si", 0.3332, 0.4997, 0.0555], ["Si", 0.5, 0.8336, 0.0562], ["Si", 0.5006, 0.3341, 0.0558], ["Si", 0.6667, 0.6671, 0.0562], ["Si", 0.8342, 0.001, 0.0562], ["Si", 0.6664, 0.1671, 0.0556], ["Si", 0.8341, 0.5005, 0.0564], ["Si", 0.0013, 0.8347, 0.0563], ["Si", 0.0005, 0.3341, 0.0556], ["C", 0.1667, 0.5, 0.07], ["C", 0.3333, 0.8333, 0.07], ["C", 0.1667, 1.0, 0.07], ["C", 0.3333, 0.3333, 0.07], ["C", 0.5, 0.6667, 0.07], ["C", 0.5, 0.1667, 0.07], ["C", 0.6667, 0.5, 0.07], ["C", 0.8333, 0.8333, 0.07], ["C", 0.6667, 1.0, 0.07], ["C", 0.8333, 0.3333, 0.07], ["C", 0.0, 0.6667, 0.07], ["C", 0.0, 0.1667, 0.07], ["Si", 0.1667, 0.5, 0.1122], ["Si", 0.3333, 0.8333, 0.1122], ["Si", 0.1667, 1.0, 0.1122], ["Si", 0.3333, 0.3333, 0.1122], ["Si", 0.5, 0.6667, 0.1122], ["Si", 0.5, 0.1667, 0.1122], ["Si", 0.6667, 0.5, 0.1122], ["Si", 0.8333, 0.8333, 0.1122], ["Si", 0.6667, 1.0, 0.1122], ["Si", 0.8333, 0.3333, 0.1122], ["Si", 0.0, 0.6667, 0.1122], ["Si", 0.0, 0.1667, 0.1122], ["C", 0.1667, 0.6667, 0.1263], ["C", 0.3333, 0.0, 0.1263], ["C", 0.1667, 0.1667, 0.1263], ["C", 0.3333, 0.5, 0.1263], ["C", 0.5, 0.8333, 0.1263], ["C", 0.5, 0.3333, 0.1263], ["C", 0.6667, 0.6667, 0.1263], ["C", 0.8333, 0.0, 0.1263], ["C", 0.6667, 0.1667, 0.1263], ["C", 0.8333, 0.5, 0.1263], ["C", 0.0, 0.8333, 0.1263], ["C", 0.0, 0.3333, 0.1263], ["Si", 0.1667, 0.6667, 0.1684], ["Si", 0.3333, 0.0, 0.1684], ["Si", 0.1667, 0.1667, 0.1684], ["Si", 0.3333, 0.5, 0.1684], ["Si", 0.5, 0.8333, 0.1684], ["Si", 0.5, 0.3333, 0.1684], ["Si", 0.6667, 0.6667, 0.1684], ["Si", 0.8333, 0.0, 0.1684], ["Si", 0.6667, 0.1667, 0.1684], ["Si", 0.8333, 0.5, 0.1684], ["Si", 0.0, 0.8333, 0.1684], ["Si", 0.0, 0.3333, 0.1684], ["C", 1.0, 0.5, 0.1822], ["C", 0.1667, 0.8333, 0.1822], ["C", 0.0, 0.0, 0.1822], ["C", 0.1667, 0.3333, 0.1822], ["C", 0.3333, 0.6667, 0.1822], ["C", 0.3333, 0.1667, 0.1822], ["C", 0.5, 0.5, 0.1822], ["C", 0.6667, 0.8333, 0.1822], ["C", 0.5, 1.0, 0.1822], ["C", 0.6667, 0.3333, 0.1822], ["C", 0.8333, 0.6667, 0.1822], ["C", 0.8333, 0.1667, 0.1822], ["Si", 1.0, 0.5, 0.2245], ["Si", 0.1667, 0.8333, 0.2245], ["Si", 0.0, 0.0, 0.2245], ["Si", 0.1667, 0.3333, 0.2245], ["Si", 0.3333, 0.6667, 0.2245], ["Si", 0.3333, 0.1667, 0.2245], ["Si", 0.5, 0.5, 0.2245], ["Si", 0.6667, 0.8333, 0.2245], ["Si", 0.5, 1.0, 0.2245], ["Si", 0.6667, 0.3333, 0.2245], ["Si", 0.8333, 0.6667, 0.2245], ["Si", 0.8333, 0.1667, 0.2245], ["C", 0.1667, 0.6667, 0.2385], ["C", 0.3333, 0.0, 0.2385], ["C", 0.1667, 0.1667, 0.2385], ["C", 0.3333, 0.5, 0.2385], ["C", 0.5, 0.8333, 0.2385], ["C", 0.5, 0.3333, 0.2385], ["C", 0.6667, 0.6667, 0.2385], ["C", 0.8333, 0.0, 0.2385], ["C", 0.6667, 0.1667, 0.2385], ["C", 0.8333, 0.5, 0.2385], ["C", 0.0, 0.8333, 0.2385], ["C", 0.0, 0.3333, 0.2385], ["H", 0.1667, 0.6667, 0.2624], ["H", 0.3333, 0.0, 0.2624], ["H", 0.1667, 0.1667, 0.2624], ["H", 0.3333, 0.5, 0.2624], ["H", 0.5, 0.8333, 0.2624], ["H", 0.5, 0.3333, 0.2624], ["H", 0.6667, 0.6667, 0.2624], ["H", 0.8333, 0.0, 0.2624], ["H", 0.6667, 0.1667, 0.2624], ["H", 0.8333, 0.5, 0.2624], ["H", 0.0, 0.8333, 0.2624], ["H", 0.0, 0.3333, 0.2624], ["O", 0.1855, 0.7296, 0.6945], ["Al", 0.6854, 0.0412, 0.9338], ["Al", 0.0547, 0.1199, 0.676], ["O", 0.015, 0.7917, 0.8028], ["O", 0.1177, 0.1521, 0.9148], ["O", 0.7368, 0.1583, 0.8038], ["O", 0.8273, 0.623, 0.6954], ["Al", 0.9813, 0.9741, 0.9258], ["O", 0.8572, 0.7029, 0.8594], ["O", 0.4456, 0.3051, 0.912], ["O", 0.3852, 0.7298, 0.8595], ["O", 0.2636, 0.1364, 0.8608], ["O", 0.6601, 0.7903, 0.8626], ["O", 0.4827, 0.4959, 0.6487], ["O", 0.8578, 0.0696, 0.7619], ["O", 0.4984, 0.8552, 0.6901], ["Al", 0.5193, 0.4949, 0.9056], ["Al", 0.2717, 0.24, 0.8928], ["O", 0.672, 0.2064, 0.9221], ["Al", 0.9581, 0.0189, 0.7335], ["O", 0.8336, 0.172, 0.9627], ["Al", 0.7161, 0.8743, 0.7737], ["Al", 0.7385, 0.6514, 0.7271], ["O", 0.7858, 0.1166, 0.6491], ["O", 0.7841, 0.3428, 0.8517], ["O", 0.0824, 0.3503, 0.7543], ["O", 0.4892, 0.9842, 0.6452], ["Al", 0.1953, 0.7358, 0.7337], ["O", 0.1403, 0.5349, 0.8509], ["Al", 0.1397, 0.5609, 0.6754], ["O", 0.2839, 0.5437, 0.7888], ["O", 0.059, 0.6067, 0.7557], ["O", 0.3788, 0.3462, 0.7821], ["O", 0.6149, 0.4868, 0.8721], ["Al", 0.9659, 0.3924, 0.8402], ["Al", 0.6616, 0.1175, 0.768], ["O", 0.2209, 0.897, 0.7492], ["O", 0.369, 0.1837, 0.6452], ["Al", 0.839, 0.6633, 0.898], ["O", 0.8354, 0.6866, 0.6438], ["O", 0.9642, 0.4291, 0.6976], ["O", 0.3471, 0.7089, 0.7398], ["Al", 0.5327, 0.2407, 0.9392], ["O", 0.9685, 0.4619, 0.8039], ["O", 0.1824, 0.8517, 0.8499], ["O", 0.8896, 0.547, 0.9146], ["Al", 0.814, 0.4523, 0.6783], ["O", 0.1792, 0.8541, 0.6467], ["O", 0.7951, 0.9369, 0.8102], ["Al", 0.9471, 0.2964, 0.7244], ["O", 0.6565, 0.8208, 0.6464], ["O", 0.7122, 0.0425, 0.8619], ["O", 0.5216, 0.5202, 0.9629], ["O", 0.3724, 0.5242, 0.9017], ["Al", 0.2394, 0.7239, 0.8409], ["O", 0.6896, 0.3583, 0.6474], ["Al", 0.6659, 0.409, 0.8431], ["O", 0.9992, 0.999, 0.646], ["O", 0.9576, 0.2217, 0.8382], ["Al", 0.1044, 0.499, 0.7775], ["O", 0.1688, 0.8302, 0.9634], ["Al", 0.8501, 0.3807, 0.9338], ["Al", 0.3351, 0.0394, 0.8444], ["Al", 0.8988, 0.1303, 0.8013], ["O", 0.6966, 0.5442, 0.8161], ["O", 0.505, 0.9837, 0.9619], ["O", 0.5548, 0.6943, 0.7807], ["Al", 0.4412, 0.2215, 0.7929], ["Mg", 0.6669, 0.6535, 0.6672], ["O", 0.3429, 0.6734, 0.9629], ["Al", 0.4372, 0.5241, 0.7979], ["O", 0.7332, 0.5177, 0.7519], ["O", 0.1517, 0.3374, 0.9613], ["O", 0.2097, 0.7081, 0.9188], ["O", 0.219, 0.3344, 0.8653], ["Al", 0.9997, 0.2111, 0.9365], ["O", 0.9935, 0.522, 0.6482], ["Al", 0.4565, 0.2165, 0.6802], ["Mg", 0.9989, 0.8107, 0.6711], ["Al", 0.3746, 0.8209, 0.9387], ["O", 0.6725, 0.8363, 0.9642], ["O", 0.9962, 0.5193, 0.9624], ["O", 0.2842, 0.5256, 0.6921], ["Al", 0.6695, 0.3411, 0.7384], ["O", 0.5283, 0.8976, 0.9125], ["Mg", 0.198, 0.5144, 0.9324], ["Al", 0.6514, 0.635, 0.8465], ["O", 0.9874, 0.9905, 0.8517], ["Al", 0.8044, 0.9549, 0.8501], ["O", 0.6856, 0.3608, 0.9628], ["O", 0.6307, 0.3303, 0.7001], ["Al", 0.5414, 0.8847, 0.873], ["O", 0.5721, 0.9265, 0.7678], ["O", 0.5827, 0.6445, 0.7081], ["O", 0.8393, 0.6833, 0.9655], ["Al", 0.1119, 0.182, 0.843], ["O", 0.9919, 0.3538, 0.9184], ["O", 0.0006, 0.0117, 0.9637], ["Al", 0.4389, 0.6865, 0.7086], ["O", 0.2945, 0.672, 0.6474], ["O", 0.7766, 0.2533, 0.7409], ["O", 0.8472, 0.0329, 0.9197], ["Al", 0.659, 0.1506, 0.8407], ["Al", 0.0106, 0.8379, 0.8413], ["O", 0.382, 0.1684, 0.963], ["O", 0.5448, 0.2043, 0.7639], ["Al", 0.3281, 0.4039, 0.6738], ["Al", 0.1935, 0.8757, 0.7878], ["O", 0.9612, 0.1556, 0.7053], ["Mg", 0.236, 0.0498, 0.7212], ["O", 0.8135, 0.8292, 0.7441], ["O", 0.683, 0.651, 0.9157], ["O", 0.9878, 0.8197, 0.9148], ["Al", 0.4126, 0.748, 0.7772], ["O", 0.5357, 0.2446, 0.8267], ["O", 0.332, 0.2711, 0.696], ["O", 0.2876, 0.7804, 0.8012], ["O", 0.2996, 0.0495, 0.8043], ["O", 0.0974, 0.1866, 0.8028], ["Al", 0.3348, 0.8791, 0.672], ["Al", 0.6278, 0.9573, 0.6624], ["Al", 0.0504, 0.6977, 0.9362], ["Mg", 0.8778, 0.5875, 0.7878], ["O", 0.4789, 0.0114, 0.8533], ["O", 0.1392, 0.119, 0.7477], ["O", 0.3739, 0.0367, 0.6938], ["O", 0.1609, 0.3007, 0.6516], ["Al", 0.6814, 0.6823, 0.9536], ["Al", 0.3141, 0.5308, 0.8638], ["O", 0.0416, 0.9726, 0.7], ["Al", 0.1856, 0.2669, 0.7698], ["O", 0.4551, 0.5444, 0.8362]]}, "structure_after_r2scan": {"lattice_angstrom": [[9.228, 5.328, 0.0], [-9.228, 5.328, 0.0], [0.0, 0.0, 44.871]], "sites_fractional": [["Si", 0.9976, 0.5043, 0.6103], ["Si", 0.1657, 0.8355, 0.6103], ["Si", 0.0024, 0.0046, 0.6114], ["Si", 0.1619, 0.3357, 0.6111], ["Si", 0.3268, 0.6684, 0.6109], ["Si", 0.3403, 0.1694, 0.6102], ["Si", 0.4929, 0.4952, 0.6105], ["Si", 0.665, 0.8293, 0.6097], ["Si", 0.4947, 0.9985, 0.6093], ["Si", 0.6725, 0.3384, 0.6126], ["Si", 0.8348, 0.6713, 0.6095], ["Si", 0.82, 0.1553, 0.6135], ["C", 0.1635, 0.6676, 0.5959], ["C", 0.3312, 0.9998, 0.5959], ["C", 0.1699, 0.1716, 0.5978], ["C", 0.3294, 0.5014, 0.5972], ["C", 0.498, 0.8321, 0.5967], ["C", 0.5044, 0.3367, 0.5968], ["C", 0.6621, 0.6626, 0.5969], ["C", 0.8323, 0.9984, 0.5972], ["C", 0.6629, 0.167, 0.5976], ["C", 0.8337, 0.5034, 0.5964], ["C", 0.0011, 0.838, 0.5966], ["C", 0.9914, 0.3297, 0.5991], ["Si", 0.1659, 0.6668, 0.5543], ["Si", 0.3329, 0.9998, 0.5542], ["Si", 0.1674, 0.1677, 0.5551], ["Si", 0.3327, 0.5003, 0.5548], ["Si", 0.4994, 0.8327, 0.5545], ["Si", 0.5016, 0.3342, 0.5548], ["Si", 0.6655, 0.6654, 0.5545], ["Si", 0.8333, 1.0, 0.5549], ["Si", 0.6662, 0.1671, 0.5551], ["Si", 0.8333, 0.5004, 0.5546], ["Si", 0.0005, 0.8343, 0.5546], ["Si", 0.9976, 0.3318, 0.5555], ["C", 0.1667, 0.5, 0.5407], ["C", 0.3333, 0.8333, 0.5407], ["C", 0.1667, 1.0, 0.5407], ["C", 0.3333, 0.3333, 0.5407], ["C", 0.5, 0.6667, 0.5407], ["C", 0.5, 0.1667, 0.5407], ["C", 0.6667, 0.5, 0.5407], ["C", 0.8333, 0.8333, 0.5407], ["C", 0.6667, 1.0, 0.5407], ["C", 0.8333, 0.3333, 0.5407], ["C", 0.0, 0.6667, 0.5407], ["C", 0.0, 0.1667, 0.5407], ["Si", 0.1667, 0.5, 0.4985], ["Si", 0.3333, 0.8333, 0.4985], ["Si", 0.1667, 1.0, 0.4985], ["Si", 0.3333, 0.3333, 0.4985], ["Si", 0.5, 0.6667, 0.4985], ["Si", 0.5, 0.1667, 0.4985], ["Si", 0.6667, 0.5, 0.4985], ["Si", 0.8333, 0.8333, 0.4985], ["Si", 0.6667, 1.0, 0.4985], ["Si", 0.8333, 0.3333, 0.4985], ["Si", 0.0, 0.6667, 0.4985], ["Si", 0.0, 0.1667, 0.4985], ["C", 0.1667, 0.6667, 0.4845], ["C", 0.3333, 0.0, 0.4845], ["C", 0.1667, 0.1667, 0.4845], ["C", 0.3333, 0.5, 0.4845], ["C", 0.5, 0.8333, 0.4845], ["C", 0.5, 0.3333, 0.4845], ["C", 0.6667, 0.6667, 0.4845], ["C", 0.8333, 0.0, 0.4845], ["C", 0.6667, 0.1667, 0.4845], ["C", 0.8333, 0.5, 0.4845], ["C", 0.0, 0.8333, 0.4845], ["C", 0.0, 0.3333, 0.4845], ["Si", 0.1667, 0.6667, 0.4424], ["Si", 0.3333, 0.0, 0.4424], ["Si", 0.1667, 0.1667, 0.4424], ["Si", 0.3333, 0.5, 0.4424], ["Si", 0.5, 0.8333, 0.4424], ["Si", 0.5, 0.3333, 0.4424], ["Si", 0.6667, 0.6667, 0.4424], ["Si", 0.8333, 0.0, 0.4424], ["Si", 0.6667, 0.1667, 0.4424], ["Si", 0.8333, 0.5, 0.4424], ["Si", 0.0, 0.8333, 0.4424], ["Si", 0.0, 0.3333, 0.4424], ["C", 1.0, 0.5, 0.4285], ["C", 0.1667, 0.8333, 0.4285], ["C", 0.0, 0.0, 0.4285], ["C", 0.1667, 0.3333, 0.4285], ["C", 0.3333, 0.6667, 0.4285], ["C", 0.3333, 0.1667, 0.4285], ["C", 0.5, 0.5, 0.4285], ["C", 0.6667, 0.8333, 0.4285], ["C", 0.5, 1.0, 0.4285], ["C", 0.6667, 0.3333, 0.4285], ["C", 0.8333, 0.6667, 0.4285], ["C", 0.8333, 0.1667, 0.4285], ["Si", 1.0, 0.5, 0.3863], ["Si", 0.1667, 0.8333, 0.3863], ["Si", 0.0, 0.0, 0.3863], ["Si", 0.1667, 0.3333, 0.3863], ["Si", 0.3333, 0.6667, 0.3863], ["Si", 0.3333, 0.1667, 0.3863], ["Si", 0.5, 0.5, 0.3863], ["Si", 0.6667, 0.8333, 0.3863], ["Si", 0.5, 1.0, 0.3863], ["Si", 0.6667, 0.3333, 0.3863], ["Si", 0.8333, 0.6667, 0.3863], ["Si", 0.8333, 0.1667, 0.3863], ["C", 0.1667, 0.6667, 0.3722], ["C", 0.3333, 0.0, 0.3722], ["C", 0.1667, 0.1667, 0.3722], ["C", 0.3333, 0.5, 0.3722], ["C", 0.5, 0.8333, 0.3722], ["C", 0.5, 0.3333, 0.3722], ["C", 0.6667, 0.6667, 0.3722], ["C", 0.8333, 0.0, 0.3722], ["C", 0.6667, 0.1667, 0.3722], ["C", 0.8333, 0.5, 0.3722], ["C", 0.0, 0.8333, 0.3722], ["C", 0.0, 0.3333, 0.3722], ["H", 0.1667, 0.6667, 0.3484], ["H", 0.3333, 0.0, 0.3484], ["H", 0.1667, 0.1667, 0.3484], ["H", 0.3333, 0.5, 0.3484], ["H", 0.5, 0.8333, 0.3484], ["H", 0.5, 0.3333, 0.3484], ["H", 0.6667, 0.6667, 0.3484], ["H", 0.8333, 0.0, 0.3484], ["H", 0.6667, 0.1667, 0.3484], ["H", 0.8333, 0.5, 0.3484], ["H", 0.0, 0.8333, 0.3484], ["H", 0.0, 0.3333, 0.3484], ["Si", 0.001, 0.5015, 0.9998], ["Si", 0.1671, 0.8307, 0.9998], ["Si", 0.0023, 0.9999, 0.9999], ["Si", 0.1653, 0.3301, 0.9985], ["Si", 0.335, 0.6638, 0.0002], ["Si", 0.3422, 0.1638, 0.9987], ["Si", 0.4997, 0.4974, 0.0], ["Si", 0.6681, 0.8346, 0.0012], ["Si", 0.4985, 0.9943, 0.9995], ["Si", 0.6708, 0.3376, 0.9998], ["Si", 0.8368, 0.6686, 0.0018], ["Si", 0.8331, 0.1652, 0.0002], ["C", 0.1683, 0.6648, 0.014], ["C", 0.334, 0.9958, 0.0138], ["C", 0.1721, 0.1665, 0.0124], ["C", 0.3322, 0.4962, 0.0132], ["C", 0.5006, 0.8315, 0.0143], ["C", 0.5029, 0.3336, 0.0138], ["C", 0.6668, 0.6663, 0.0146], ["C", 0.8352, 0.0007, 0.0143], ["C", 0.6654, 0.1654, 0.0128], ["C", 0.8357, 0.5007, 0.0145], ["C", 0.0031, 0.8346, 0.0144], ["C", 0.9997, 0.3327, 0.0133], ["Si", 0.1668, 0.6662, 0.0559], ["Si", 0.3332, 0.9989, 0.0558], ["Si", 0.1682, 0.1668, 0.0552], ["Si", 0.3327, 0.4988, 0.0557], ["Si", 0.4998, 0.833, 0.0562], ["Si", 0.5004, 0.3334, 0.0558], ["Si", 0.6664, 0.6665, 0.0563], ["Si", 0.8337, 0.0002, 0.0562], ["Si", 0.6659, 0.1662, 0.0556], ["Si", 0.8336, 0.4999, 0.0563], ["Si", 0.001, 0.8339, 0.0562], ["Si", 1.0, 0.3333, 0.0557], ["C", 0.1667, 0.5, 0.07], ["C", 0.3333, 0.8333, 0.07], ["C", 0.1667, 1.0, 0.07], ["C", 0.3333, 0.3333, 0.07], ["C", 0.5, 0.6667, 0.07], ["C", 0.5, 0.1667, 0.07], ["C", 0.6667, 0.5, 0.07], ["C", 0.8333, 0.8333, 0.07], ["C", 0.6667, 1.0, 0.07], ["C", 0.8333, 0.3333, 0.07], ["C", 0.0, 0.6667, 0.07], ["C", 0.0, 0.1667, 0.07], ["Si", 0.1667, 0.5, 0.1122], ["Si", 0.3333, 0.8333, 0.1122], ["Si", 0.1667, 1.0, 0.1122], ["Si", 0.3333, 0.3333, 0.1122], ["Si", 0.5, 0.6667, 0.1122], ["Si", 0.5, 0.1667, 0.1122], ["Si", 0.6667, 0.5, 0.1122], ["Si", 0.8333, 0.8333, 0.1122], ["Si", 0.6667, 1.0, 0.1122], ["Si", 0.8333, 0.3333, 0.1122], ["Si", 0.0, 0.6667, 0.1122], ["Si", 0.0, 0.1667, 0.1122], ["C", 0.1667, 0.6667, 0.1263], ["C", 0.3333, 0.0, 0.1263], ["C", 0.1667, 0.1667, 0.1263], ["C", 0.3333, 0.5, 0.1263], ["C", 0.5, 0.8333, 0.1263], ["C", 0.5, 0.3333, 0.1263], ["C", 0.6667, 0.6667, 0.1263], ["C", 0.8333, 0.0, 0.1263], ["C", 0.6667, 0.1667, 0.1263], ["C", 0.8333, 0.5, 0.1263], ["C", 0.0, 0.8333, 0.1263], ["C", 0.0, 0.3333, 0.1263], ["Si", 0.1667, 0.6667, 0.1684], ["Si", 0.3333, 0.0, 0.1684], ["Si", 0.1667, 0.1667, 0.1684], ["Si", 0.3333, 0.5, 0.1684], ["Si", 0.5, 0.8333, 0.1684], ["Si", 0.5, 0.3333, 0.1684], ["Si", 0.6667, 0.6667, 0.1684], ["Si", 0.8333, 0.0, 0.1684], ["Si", 0.6667, 0.1667, 0.1684], ["Si", 0.8333, 0.5, 0.1684], ["Si", 0.0, 0.8333, 0.1684], ["Si", 0.0, 0.3333, 0.1684], ["C", 1.0, 0.5, 0.1822], ["C", 0.1667, 0.8333, 0.1822], ["C", 0.0, 0.0, 0.1822], ["C", 0.1667, 0.3333, 0.1822], ["C", 0.3333, 0.6667, 0.1822], ["C", 0.3333, 0.1667, 0.1822], ["C", 0.5, 0.5, 0.1822], ["C", 0.6667, 0.8333, 0.1822], ["C", 0.5, 1.0, 0.1822], ["C", 0.6667, 0.3333, 0.1822], ["C", 0.8333, 0.6667, 0.1822], ["C", 0.8333, 0.1667, 0.1822], ["Si", 1.0, 0.5, 0.2245], ["Si", 0.1667, 0.8333, 0.2245], ["Si", 0.0, 0.0, 0.2245], ["Si", 0.1667, 0.3333, 0.2245], ["Si", 0.3333, 0.6667, 0.2245], ["Si", 0.3333, 0.1667, 0.2245], ["Si", 0.5, 0.5, 0.2245], ["Si", 0.6667, 0.8333, 0.2245], ["Si", 0.5, 1.0, 0.2245], ["Si", 0.6667, 0.3333, 0.2245], ["Si", 0.8333, 0.6667, 0.2245], ["Si", 0.8333, 0.1667, 0.2245], ["C", 0.1667, 0.6667, 0.2385], ["C", 0.3333, 0.0, 0.2385], ["C", 0.1667, 0.1667, 0.2385], ["C", 0.3333, 0.5, 0.2385], ["C", 0.5, 0.8333, 0.2385], ["C", 0.5, 0.3333, 0.2385], ["C", 0.6667, 0.6667, 0.2385], ["C", 0.8333, 0.0, 0.2385], ["C", 0.6667, 0.1667, 0.2385], ["C", 0.8333, 0.5, 0.2385], ["C", 0.0, 0.8333, 0.2385], ["C", 0.0, 0.3333, 0.2385], ["H", 0.1667, 0.6667, 0.2624], ["H", 0.3333, 0.0, 0.2624], ["H", 0.1667, 0.1667, 0.2624], ["H", 0.3333, 0.5, 0.2624], ["H", 0.5, 0.8333, 0.2624], ["H", 0.5, 0.3333, 0.2624], ["H", 0.6667, 0.6667, 0.2624], ["H", 0.8333, 0.0, 0.2624], ["H", 0.6667, 0.1667, 0.2624], ["H", 0.8333, 0.5, 0.2624], ["H", 0.0, 0.8333, 0.2624], ["H", 0.0, 0.3333, 0.2624], ["O", 0.1761, 0.6956, 0.694], ["Al", 0.6821, 0.0231, 0.9344], ["Al", 0.0638, 0.0865, 0.6826], ["O", 0.0066, 0.7541, 0.8037], ["O", 0.1148, 0.1366, 0.9153], ["O", 0.7277, 0.127, 0.8041], ["O", 0.8333, 0.587, 0.6967], ["Al", 0.9789, 0.9599, 0.9263], ["O", 0.85, 0.675, 0.8602], ["O", 0.4407, 0.2819, 0.9125], ["O", 0.3774, 0.7008, 0.8614], ["O", 0.2564, 0.1072, 0.8623], ["O", 0.6511, 0.7586, 0.8634], ["O", 0.4791, 0.4876, 0.6482], ["O", 0.8414, 0.0355, 0.763], ["O", 0.4984, 0.8442, 0.691], ["Al", 0.5148, 0.4714, 0.9063], ["Al", 0.268, 0.2197, 0.8929], ["O", 0.6686, 0.1883, 0.9224], ["Al", 0.9404, 0.9809, 0.7356], ["O", 0.8307, 0.1616, 0.963], ["Al", 0.7041, 0.8383, 0.7753], ["Al", 0.736, 0.6191, 0.727], ["O", 0.7793, 0.1135, 0.6491], ["O", 0.7754, 0.3108, 0.8525], ["O", 0.0692, 0.3107, 0.7541], ["O", 0.4838, 0.9754, 0.6463], ["Al", 0.1846, 0.6909, 0.7333], ["O", 0.1319, 0.5056, 0.8519], ["Al", 0.1484, 0.5301, 0.6727], ["O", 0.2716, 0.5062, 0.7885], ["O", 0.0465, 0.5603, 0.7545], ["O", 0.3676, 0.3095, 0.7828], ["O", 0.6055, 0.4585, 0.8726], ["Al", 0.9577, 0.3614, 0.841], ["Al", 0.6591, 0.0857, 0.7674], ["O", 0.2084, 0.8467, 0.7515], ["O", 0.374, 0.1807, 0.6451], ["Al", 0.8352, 0.646, 0.8989], ["O", 0.8371, 0.6835, 0.6455], ["O", 0.9683, 0.3965, 0.6949], ["O", 0.3443, 0.6803, 0.7401], ["Al", 0.5291, 0.2201, 0.9398], ["O", 0.9587, 0.4264, 0.8044], ["O", 0.1751, 0.8228, 0.8506], ["O", 0.8857, 0.5305, 0.9154], ["Al", 0.8463, 0.4484, 0.6745], ["O", 0.1739, 0.8394, 0.6468], ["O", 0.786, 0.9044, 0.8112], ["Al", 0.9374, 0.2649, 0.7234], ["O", 0.6563, 0.8181, 0.6468], ["O", 0.7043, 0.0115, 0.8622], ["O", 0.5163, 0.5123, 0.9636], ["O", 0.3631, 0.4929, 0.902], ["Al", 0.2324, 0.6946, 0.8426], ["O", 0.7035, 0.3549, 0.6487], ["Al", 0.6575, 0.3779, 0.8443], ["O", 0.0123, 0.0168, 0.6474], ["O", 0.9491, 0.1907, 0.8391], ["Al", 0.0914, 0.4582, 0.7776], ["O", 0.1654, 0.8197, 0.9635], ["Al", 0.8464, 0.3632, 0.9343], ["Al", 0.329, 0.0121, 0.8454], ["Al", 0.8878, 0.0982, 0.8023], ["O", 0.689, 0.5115, 0.817], ["O", 0.4992, 0.9752, 0.962], ["O", 0.5439, 0.66, 0.7821], ["Al", 0.4336, 0.1872, 0.7937], ["Mg", 0.662, 0.6466, 0.6661], ["O", 0.3392, 0.6641, 0.9636], ["Al", 0.4248, 0.4884, 0.7983], ["O", 0.7198, 0.4816, 0.7518], ["O", 0.1492, 0.3272, 0.962], ["O", 0.2059, 0.6943, 0.9192], ["O", 0.2117, 0.3064, 0.8647], ["Al", 0.998, 0.1959, 0.9375], ["O", 0.0012, 0.5206, 0.6477], ["Al", 0.4063, 0.174, 0.6824], ["Mg", 0.0011, 0.7689, 0.6741], ["Al", 0.369, 0.8092, 0.9393], ["O", 0.6677, 0.8287, 0.9642], ["O", 0.9942, 0.5098, 0.9628], ["O", 0.2967, 0.5162, 0.6926], ["Al", 0.6432, 0.3026, 0.7375], ["O", 0.5236, 0.878, 0.9135], ["Mg", 0.1949, 0.5, 0.9331], ["Al", 0.6416, 0.6041, 0.8465], ["O", 0.9797, 0.9597, 0.8521], ["Al", 0.7958, 0.9223, 0.8509], ["O", 0.6824, 0.347, 0.9627], ["O", 0.5533, 0.2867, 0.7046], ["Al", 0.5337, 0.8577, 0.8741], ["O", 0.5635, 0.8931, 0.769], ["O", 0.5915, 0.6336, 0.7078], ["O", 0.8325, 0.6763, 0.9656], ["Al", 0.1026, 0.151, 0.8435], ["O", 0.9896, 0.3385, 0.9192], ["O", 0.9992, 0.0078, 0.964], ["Al", 0.4467, 0.6753, 0.709], ["O", 0.3019, 0.672, 0.6474], ["O", 0.7615, 0.2213, 0.738], ["O", 0.8438, 0.0167, 0.9203], ["Al", 0.651, 0.1195, 0.841], ["Al", 0.0026, 0.8069, 0.8416], ["O", 0.3801, 0.1596, 0.9638], ["O", 0.5379, 0.1686, 0.7655], ["Al", 0.3168, 0.3908, 0.6706], ["Al", 0.1865, 0.8381, 0.79], ["O", 0.9471, 0.1152, 0.7072], ["Mg", 0.2062, 0.9846, 0.7256], ["O", 0.8057, 0.7931, 0.7468], ["O", 0.6765, 0.6304, 0.9159], ["O", 0.9827, 0.8039, 0.9155], ["Al", 0.404, 0.7153, 0.778], ["O", 0.5253, 0.2127, 0.8281], ["O", 0.2562, 0.2212, 0.6895], ["O", 0.2822, 0.7463, 0.803], ["O", 0.291, 0.0154, 0.8052], ["O", 0.0856, 0.1526, 0.8032], ["Al", 0.3243, 0.8487, 0.671], ["Al", 0.6261, 0.9533, 0.663], ["Al", 0.0471, 0.6821, 0.9369], ["Mg", 0.8647, 0.5494, 0.7879], ["O", 0.4714, 0.9824, 0.8546], ["O", 0.1255, 0.0791, 0.7488], ["O", 0.3335, 0.9948, 0.694], ["O", 0.1647, 0.3557, 0.6482], ["Al", 0.6741, 0.6724, 0.9534], ["Al", 0.3063, 0.5017, 0.8641], ["O", 0.0209, 0.9223, 0.7027], ["Al", 0.1747, 0.2306, 0.7703], ["O", 0.4457, 0.5151, 0.8364]]}, "definitions": "The barrier for holes is the channel's valence edge less the insulator's, and that for electrons is the insulator's conduction edge less the channel's. By our own rule, the glass's valence edge passes over one filled level for every 20 anions, which in oxides usually puts it 0.2 to 0.7 eV under the highest, and with nitrogen can put it further. Its conduction edge passes over up to as many empty levels that are spread over fewer than ten atoms.", "run_times": ["r²SCAN and HSE06 on the channel's crystal (8 atoms): 8 s on 16 vCPUs (Intel Xeon).", "melt, quench and vibrations of the glass with PET-MAD, 6 runs (125 atoms): 3,907 to 4,171 s each on 4 vCPUs (AMD EPYC).", "r²SCAN relaxation of the glass in the DFT code, 6 runs (125 atoms): 93 to 195 s each on 16 vCPUs (AMD EPYC).", "levels of the glass in the DFT code, once with HSE06 and twice with dielectric-dependent PBE0, 6 runs (125 atoms): 194 to 330 s each on 16 vCPUs (AMD EPYC).", "melt and quench of the insulator on the channel with PET-MAD, 10 runs (300 atoms): 1,338 to 4,413 s each on 16 vCPUs (AMD EPYC).", "r²SCAN relaxation of the stack in the DFT code, 10 runs (396 atoms): 213 to 450 s each on 16 vCPUs (Intel Xeon)."]}